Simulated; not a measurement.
{"formula": "Pa6UN12", "space_group": "R-3", "property": "band gap", "method": {"name": "HSE06, without phonons or spin–orbit coupling, but for the values that name the coupling", "program": "dft", "known_error": "In our three tests on gaps that end in an empty f level, HSE06 without spin–orbit coupling lay 0 to 1.1 eV above the measured optical gap."}, "notes": ["The change that spin–orbit coupling makes to the gap is from HSE06 made self-consistent with it.", "Coordinates of k are in the reciprocal axes of the conventional cell.", "The remaining notes are on the crystal's structure and ground state.", "Few compounds of Pa have been made, so a missing competing phase is likelier than usual.", "In our tests against measurement, r²SCAN bound U₂N₃ too strongly, by 0.12 to 0.15 eV per atom, though it had UN's formation energy right."], "structure": {"cell": {"a": 10.073, "c": 9.422}, "sites": [["Pa", "18f", 0.0473, 0.2557, 0.6554], ["U", "3a", 0, 0, 0], ["N", "18f", 0.033, 0.2248, 0.4002], ["N", "18f", 0.0396, 0.2087, 0.8952]], "relaxed_in": "r²SCAN", "starting_structure": "a calculated one from the Alexandria database"}, "values": {"band_gap_eV": 2.77, "gap_type": "direct", "valence_top_at": "zone-boundary point k = (0, 1, 0.5)", "conduction_bottom_at": "zone-boundary point k = (0, 1, 0.5)", "least_direct_gap_eV": 2.77, "band_gap_with_spin_orbit_eV": 2.62, "least_direct_gap_with_spin_orbit_eV": 2.62}, "ground_state": {"method": "r²SCAN", "program": "dft", "energy_above_hull_meV_per_atom": 0, "band_gap_eV": 1.75, "band_gap_with_spin_orbit_eV": 1.57, "magnetic_order": "none"}, "notes_on_the_results": {"notes": ["The valence bands are as high at a point near k = (0, 0.75, 0.36), to within 0.01 eV."]}, "run_times": {"this_property": ["HSE06 single point with band energies, 2 runs (19 atoms): 72 s (3×3×3 k-mesh, bands at 2 k-points) and 2.9 min (54 k-points, bands at 4 k-points) on 16 vCPUs (Intel Xeon).", "HSE06+SOC single point with band energies (19 atoms, 3×3×3 k-mesh, bands at 2 k-points): 5.2 min on 16 vCPUs (Intel Xeon).", "Together these used 2.5 vCPU-hours."]}}